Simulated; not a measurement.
{"formula": "AgGaS2", "space_group": "I-42d", "property": "core-level binding energy in X-ray photoemission", "of": {"line": "Ga 2p3/2"}, "method": {"name": "HSE06 without the valence electrons' spin–orbit coupling, with a core electron taken out of one atom in a supercell of 64 atoms, and the valence electrons relaxed (ΔSCF)", "program": "dft", "known_error": "In our tests without moments, this calculation in HSE06 put 15 measured lines of elements past Ti too low by 0.4 to 2.8 eV, so only differences between one element's crystals should be set against measurements."}, "notes": ["The hole leaves the supercell charged. The DFT code adds 0.30 eV for its periodic images, with the electrons' permittivity of 6.0 to 6.3 that it gives in r²SCAN.", "Counted from the valence band's top, an energy tells as much of that top as of the atom's charge, and a spectrum that is counted from the Fermi level would lie higher.", "The energies are the calculation's own, with no measured line to set their scale. In the supercell, the DFT code's search for a lower state of the electrons was off. Satellites, vibrations and surfaces are left out.", "The remaining notes are on the crystal's structure and ground state.", "r²SCAN puts Cu's and Ag's filled d levels too high, so such a compound's gap is typically 0.6 to 1.1 eV too narrow, and can close."], "structure": {"cell": {"a": 5.756, "c": 10.391}, "sites": [["Ag", "4a", 0, 0, 0], ["Ga", "4b", 0, 0, 0.5], ["S", "8d", 0.2893, 0.25, 0.125]], "relaxed_in": "r²SCAN", "starting_structure": "a measured one from the Crystallography Open Database"}, "values": {"binding_energy_from_the_valence_band_top_eV": 1113.78, "counted_from": "the valence band's top"}, "ground_state": {"method": "r²SCAN", "program": "dft", "energy_above_hull_meV_per_atom": 0, "magnetic_order": "none"}, "notes_on_the_results": {"notes": ["The same calculation in plain r²SCAN gives 1119.62 eV. Part of that difference is the core's own, and alike in all of the element's crystals."]}, "run_times": {"this_property": ["HSE06 single point (8 atoms, 72 k-points): 21 s on 16 vCPUs (AMD EPYC).", "r²SCAN DFPT permittivity and Born charges with their ground state (8 atoms, 5×5×5 k-mesh, further k-points of its own for the field's response): 25 s on 16 vCPUs (AMD EPYC).", "pydefect, image-charge correction: 2 s on 4 vCPUs (AMD EPYC).", "HSE06 ΔSCF core-level binding energy from a ground state and a spin-polarised core-hole run (64 atoms, 9 k-points): 40 min on 32 vCPUs (AMD EPYC).", "r²SCAN single point (8 atoms, 72 k-points): 4 s on 4 vCPUs (AMD EPYC).", "r²SCAN ΔSCF core-level binding energy from a ground state and a spin-polarised core-hole run (64 atoms, 9 k-points): 93 s on 16 vCPUs (AMD EPYC).", "Together these used 22 vCPU-hours."]}}